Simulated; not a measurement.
{"formula": "Pd3Cu2As", "space_group": "Cmmm", "property": "orbital make-up of the electronic states", "method": {"name": "r²SCAN, with Löwdin's projections of the states", "program": "our DFT code", "known_error": "In our tests on 61 crystals, our DFT code and VASP agreed within 0.05 eV on a centre and 1 point on a share nine times in ten, but another choice of orbitals often changes a share by 10 to 60% of itself, and typically moves a centre by 0.1 eV, or by 0.3 for an early metal's d and 0.7 for a metal's p."}, "notes": ["Our DFT code projects the states on free atoms' orbitals, made orthogonal by Löwdin's method, and our own script averages over energy, so counts and shares are approximate.", "A shell's centre is the mean energy of the middle 80% of its filled states, over all its element's atoms, and its marks are the means around their 10% and 90% points. Its count includes its share of the bonds, so a formally empty shell has one too.", "Energies are from the Fermi level, and states are counted down to −12 eV, or −17 for As 4s and As 4p. A shell may have gaps between its marks, so its centre is a mean and needn't be a level. Weight in a distant band can pull a mark far out, and the centre too.", "Densities of states are of both spins, and are converged to about 5%, except beside narrow peaks and in dips. Those at the Fermi level are averaged over about 0.1 eV, so beside a steep edge they take in its tail.", "The rest of the states lies in shells that aren't named, such as most elements' outer s, or in no orbital, as between the atoms. Most metals' empty p shells aren't projected on, so their neighbours' counts and shares take in part of that weight."], "values": {"filled_shells": {"Pd 4d": {"electrons_per_atom": 9.3, "centre_eV": -3.2, "lower_mark_eV": -5.2, "upper_mark_eV": -1.3}, "Cu 3d": {"electrons_per_atom": 9.8, "centre_eV": -2.38, "lower_mark_eV": -4.1, "upper_mark_eV": -1.3}, "As 4s": {"electrons_per_atom": 1.7, "centre_eV": -11.37, "lower_mark_eV": -13.1, "upper_mark_eV": -1.9}, "As 4p": {"electrons_per_atom": 3.4, "centre_eV": -4.85, "lower_mark_eV": -6.8, "upper_mark_eV": -0.8}}, "states_at_the_fermi_level_per_eV_per_atom": 0.44, "mean_states_per_eV_per_atom_in_ranges_from_the_fermi_level": {"−1.5 to 0 eV": 0.92, "−0.3 to 0 eV": 0.42, "0 to 0.3 eV": 0.46, "0 to 1.5 eV": 0.35}, "shares_at_the_fermi_level_percent": {"Pd 4d": 38, "As 4p": 23, "Cu 3d": 11, "As 4s": 4, "the rest": 24}, "states_at_the_fermi_level_per_eV_per_atom_of_its_element": {"Pd 4d": 0.34, "Cu 3d": 0.14, "As 4s": 0.1, "As 4p": 0.61}}, "structure": {"cell": {"a": 4.406, "b": 13.501, "c": 5.656}, "sites": [["Pd", "4k", 0, 0, 0.2476], ["Pd", "8n", 0, 0.3338, 0.2499], ["Cu", "2b", 0.5, 0, 0], ["Cu", "2c", 0.5, 0, 0.5], ["Cu", "4i", 0, 0.1671, 0], ["As", "4j", 0, 0.1544, 0.5]], "relaxed_in": "r²SCAN", "starting_structure": "a calculated one from the Alexandria database"}, "ground_state": {"method": "r²SCAN", "program": "our DFT code", "energy_above_hull_meV_per_atom": 76, "magnetic_order": "none"}, "notes_on_the_results": {"notes": ["Within 1.5 eV of the Fermi level the density of states, per eV and atom and averaged over about 0.1 eV, is highest (2.34) at the lower end of that range. Within 1.5 eV of the Fermi level it is lowest (0.24) at +1.45 eV."]}, "run_times": {"this_property": ["Our DFT code, r²SCAN single point with density of states (12 atoms, 567 k-points, 3,072-point k-mesh for the density of states): 2.0 min on 16 vCPUs (Intel Xeon)."]}}